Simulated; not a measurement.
{"formula": "La3NbO7", "space_group": "C222_1", "property": "band gap under pressure", "method": {"name": "r²SCAN, from cells of slightly less and more volume with the shape and atoms relaxed, at 0 K", "program": "dft", "known_error": "In our tests of r²SCAN on nine mostly stiff crystals without moments, the gap's dE/d ln V was on average 1.0 eV from the measured one and its dE/dP 7 meV per GPa, though a soft crystal's error per GPa can be many times that."}, "notes": ["The remaining notes are on the crystal's structure and ground state.", "In a wide-gap oxide of Ti, V, Nb, Ta, Mo or W, the gap in r²SCAN is typically 0 to 15% below the measured edge of absorption, by our tests."], "caution": "Some of these results are doubtful; see the notes after them.", "values": {"gap_slope_with_pressure_meV_per_GPa": null, "gap_slope_with_log_volume_eV": null, "least_direct_gap_slope_with_log_volume_eV": null, "hydrostatic_bulk_modulus_GPa": null}, "structure": {"cell": {"a": 7.774, "b": 11.052, "c": 7.824}, "sites": [["La", "4a", 0.0198, 0, 0], ["La", "8c", 0.2339, 0.2672, 0.7556], ["Nb", "4a", 0.5009, 0, 0], ["O", "4b", 0, 0.1285, 0.25], ["O", "4b", 0, 0.552, 0.25], ["O", "4b", 0, 0.8655, 0.25], ["O", "8c", 0.1779, 0.3772, 0.0333], ["O", "8c", 0.1963, 0.38, 0.478]], "relaxed_in": "r²SCAN", "starting_structure": "a calculated one from the Alexandria database"}, "ground_state": {"method": "r²SCAN", "program": "dft", "energy_above_hull_meV_per_atom": 8, "band_gap_eV": 3.5, "magnetic_order": "none"}, "notes_on_the_results": {"notes": ["Under pressure the structure rearranges, with atoms moving by up to 0.15 Å, so the numbers that follow may be far off, and don't count as results. With 2% less and more volume (steps of 0.02 in ln V), and the shape and atoms relaxed, the pressure changes by +2.34 and −2.05 GPa, which is a bulk modulus of 110 GPa. Each 1% of volume changes a by 0.67%, b by 0.22% and c by 0.11%. The r²SCAN gap changes by −36 meV when squeezed and by −2 meV when stretched. Those make no single slope. The squeezed side alone gives a dE/d ln V of 1.79 eV and the stretched side −0.08, and neither counts as a result. The least direct gap changes by −21 meV when squeezed and by −41 meV when stretched. Those make no single slope. The squeezed side alone gives a dE/d ln V of 1.03 eV and the stretched side −2.03, and neither counts as a result.", "Its elastic constants didn't settle whether the structure is mechanically stable, and these results are for it with its symmetry kept.", "The remaining notes are on the crystal's structure and ground state.", "The crystal lies 8 meV per atom above another structure of this formula, a measured one (COD 1001651) in space group Pnma."]}, "run_times": {"this_property": ["r²SCAN relaxation in a fixed cell, 8 runs (22 atoms, 128 k-points): from 20 s (1 step) to 54 s (6 steps) on 16 vCPUs (AMD EPYC), summing to 5.9 min.", "r²SCAN single point with band energies, 3 runs (22 atoms, 36 k-points, bands at 38 k-points): 19 to 23 s each on 16 vCPUs (AMD EPYC), summing to 62 s.", "Together these used 1.9 vCPU-hours."]}}